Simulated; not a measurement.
{"series": "Slip in fcc Co", "what_changes": "the fault or slip", "about": "These values are gathered from the members' own records, and the series may have further members that aren't given here. A pair of members is compared in the methods that have both. The methods disagree on it if two put it in opposite orders, each by more than any stated margin, and it's otherwise too close to tell if one is within that margin. Signs are counted likewise. A percentage is null where the mean size is within the margin. Agreement between methods doesn't show that they're right.", "quantities": [{"quantity": "the highest energy on the straight path, in mJ/m²", "methods_and_checks": ["The energy of slip hasn't been checked against measurements."], "members": [{"member": "slip by 1/2[1 -1 0] on (1 1 0)"}, {"member": "slip by 1/2[1 -1 0] on (1 1 1)"}, {"member": "slip by 1/2[1 1 0] on (0 0 1)"}, {"member": "slip by 1/6[1 1 -2] on (1 1 1)"}, {"member": "slip by 1/6[1 1 -2] on (1 1 1), beside an intrinsic fault, as in twinning"}]}]}